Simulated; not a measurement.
{"formula": "BaZrO3", "space_group": "Pm-3m", "property": "each d shell's own U and V, and the gap and moments with them", "method": {"name": "linear response for U and V, starting from the crystal as relaxed in r²SCAN", "program": "dft", "settings": {"element": "Zr"}, "run_in": "PBEsol+U+V", "as_run": ["The DFT code calculated U and V by linear response in PBEsol, without spin and with no atom moved, and repeated that until they were self-consistent."], "by_quantity": ["band gap: PBEsol with its own U and V"], "in_general": "U, the repulsion within a d shell, and V, that with the ligands' p shells, come from their occupations' response to shifted levels, self-consistently in PBEsol, on the ground state's structure and magnetic order. A U belongs to its functional and orbitals, here the 2+ ions'. Gaps missed measured ones by 0.7 eV on average. A 3d oxide's valence top can be falsely O p, as in LiCoO₂. The DFT code calculates the states, their responses and each U and V. Our own scripts take means, gaps and orbitals' shares from its outputs, and the middle of any V that it gives only as a range.", "caveats": ["U and V are calculated, but the orbitals on which they act were chosen here partly for giving gaps nearer to some measured ones, perhaps including this crystal's."]}, "notes": ["The DFT code calculated U and V by linear response in PBEsol, without spin and with no atom moved, and repeated that until they were self-consistent."], "structure": {"cell": {"a": 4.205}, "sites": [["Ba", "1a", 0, 0, 0], ["Zr", "1b", 0.5, 0.5, 0.5], ["O", "3c", 0, 0.5, 0.5]], "relaxed_in": "r²SCAN", "starting_structure": "a measured one from the Crystallography Open Database"}, "values": {"mean_U_by_linear_response_in_eV": 3.58, "mean_V_to_the_ligands_by_linear_response_in_eV": 1.24, "band_gap_by_PBEsol+U+V_in_eV": 3.97, "largest_moment_of_an_atom_by_PBEsol+U+V_in_μB": 0, "d_share_of_the_valence-band_top_by_PBEsol+U+V_in_%": 0}, "notes_on_the_results": {"notes": ["U: Zr 3.58 eV. V: Zr–O 1.24 eV at 2.10 Å.", "Raising the d levels of one Zr atom drives electrons out of its shell at 0.279 per eV with the potential held, and at 0.154 once the other electrons have responded. U is roughly the difference of those two rates' reciprocals.", "Occupations of the natural d orbitals, out of 1: Zr, 2.04 electrons, 0.26 × 2, 0.16 × 3 of each spin.", "Band gap: U and V give 3.97 eV, the same U alone gives 3.77 eV, and plain PBEsol gives 3.10 eV.", "Within 0.3 eV of the k-mesh's band edges, the valence band is 97% O p, and the conduction band 86% Zr d. Here d is counted on the 2+ ions' orbitals."]}, "run_times": {"this_calculation": ["PBEsol+U+V self-consistent Hubbard parameters by DFPT with ground states and bands (5 atoms, 3×3×3 k-mesh, 2×2×2 q-mesh): 25 s on 4 vCPUs (Intel Xeon)."]}}